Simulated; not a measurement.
{"formula": "KZnGaF6", "space_group": "Imma", "property": "elastic stiffness", "method": {"name": "r²SCAN, from the stresses under small strains with the atoms relaxed, at 0 K", "program": "dft", "known_error": "In our tests of r²SCAN on semiconductors and insulators without moments, the bulk modulus was typically 6% from the measured one (167 crystals), and the shear modulus 4%, mostly too high (57)."}, "notes": ["The remaining notes are on the crystal's structure and ground state.", "The gap of a halide in r²SCAN is typically 25 to 35% too narrow, by our tests."], "caution": "Some of these results are doubtful; see the notes after them.", "structure": {"cell": {"a": 7.083, "b": 7.294, "c": 10.282}, "sites": [["K", "4e", 0, 0.25, 0.5972], ["Zn", "4c", 0.25, 0.25, 0.25], ["Ga", "4a", 0, 0, 0], ["F", "4e", 0, 0.25, 0.332], ["F", "4e", 0, 0.25, 0.9442], ["F", "16j", 0.1908, 0.0424, 0.1222]], "relaxed_in": "r²SCAN", "starting_structure": "a calculated one from the Alexandria database"}, "values": {"bulk_modulus_GPa": null, "shear_modulus_GPa": null, "young_modulus_GPa": null, "poisson_ratio": null, "elastically_stable": null, "elastic_constants_GPa": null, "density_g_per_cm3": 3.6}, "ground_state": {"method": "r²SCAN", "program": "dft", "energy_above_hull_meV_per_atom": 22, "magnetic_order": "none"}, "notes_on_the_results": {"notes": ["A strain of about 1% moves atoms by up to 0.31 Å, too far for the stresses to be taken as linear in it, so there are no reliable elastic constants. The crystal is very soft along that motion, or unstable. Atoms of the site K move furthest, one of them roughly along a, under the strain ε₂ = +1%, ε₅ = −1.5% (x along a and y in the plane of a and b).", "A linear fit to the stresses all the same gives, in GPa, C₁₁ = 85.4, C₁₂ = 24.9, C₁₃ = 32.2, C₂₂ = 108, C₂₃ = 26.3, C₃₃ = 67.7, C₄₄ = 33.1, C₅₅ = 16.5, C₆₆ = 26.0 (atoms relaxed under strains of about 1%, x along a and y in the plane of a and b). Hill's mean of those gives a bulk modulus of 47.1 GPa and a shear modulus of 25.8 GPa. These numbers may be far off, and don't count as results."]}, "run_times": {"this_property": ["r²SCAN relaxation in a fixed cell for the elastic constants, 6 runs (18 atoms, 72 k-points): from 9 s (5 steps) to 32 s (7 steps) on 16 vCPUs, summing to 1.8 min."]}}